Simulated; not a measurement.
{"material": "Pb on InAlP₂(110)", "family": "semiconductors under one contact", "design": {"semiconductor": "InAlP2", "face": "(110)", "contact": "Pb"}, "name": "Pb on InAlP₂(110)", "semiconductor": "InAlP2", "semiconductor_face": "(110)", "contact": "Pb", "contact_structure": "fcc", "contact_space_group": "Fm-3m", "spin": "none, so any magnetic order is left out", "terminating_element": null, "segregated_element": null, "method": "Periodic cells of alternating semiconductor and contact, each with two interfaces and its own orientation of the contact, which takes the strain. The learned potential PET-MAD chose each cell's endings and arrangement. Our DFT code then relaxed all but the semiconductor's middle in r²SCAN (PAW, 480 eV). A barrier joins r²SCAN's Fermi level to the bulk's HSE06 band edges through the electrostatic potential in that middle, with spin–orbit coupling in the valence edge. It and the interface energy are means of the cell's two interfaces. The interface energy is against the bulk semiconductor and the strained contact, whose strain energy is the learned potential's, at the chemical potentials given, which are in the middle of any range that is left free, and against the pure element for any added atoms. That with no reservoir has each cell at the potentials that favour it least, of those that the two crystals allow with the difference between the two mixed elements held as given. A relaxation has settled once its forces are under 0.12 eV/Å and the next step promises under 0.03 eV, or once they are under 0.35 eV/Å and two steps have gained under 0.03 eV.", "check_against_measurements": {"summary": "The calculated electron barriers were compared with 84 published values, for cleanly laid metals and a few silicides on 16 semiconductors, and their difference between two semiconductors under one contact was 0.42 eV off (root mean square), or 0.38 eV without two partly finished cases. Diamond, SiC, GaN and ZnO were then set aside, as their barriers had been 0.6 to 1.2 eV off in separate checks of changing the contact, and on the other eleven it was 0.30 eV off, against 0.58 eV for predicting none, with barriers that were 0.16 eV too low on average, and nearly 0.4 eV on ZnS, ZnTe and CdTe. The difference between two contacts on one III–V crystal was worse than predicting none, and so was that between two nitrides or other such compounds on Si or Ge. On Ge, counting a later comparison, six of the seven contacts that were calculated under 0.35 eV measure 0.49 to 0.60. The ordered alloys, InAs, GaSb, AlSb, AlP, BP, BAs, BeTe, CdSe, the polar faces of CdS, compound contacts on any of these but Si and Ge, hole barriers, interface energies and the effect of changing the face are unchecked.", "properties": {"electron barrier": {"bar": "missed, with an error in a change of 0.42 eV, against a bar of 0.40 and 1.50 for predicting no change, once two partly finished cases are counted", "least_change_taken_as_resolved": "0.45 eV"}}, "failed": {"a barrier's change between two contacts on one III–V crystal": "an error in a change of 0.22 eV, against a bar of 0.40 and 0.17 for predicting no change", "a barrier's change between two nitrides or other such compounds on Si or Ge": "an error in a change of 0.36 eV, against a bar of 0.40 and 0.26 for predicting no change"}}, "notes": ["with one cell, the barrier is that of the arrangement found, and another search could give a different one", "every interface is clean and at 0 K; the search lets the outer 3 to 4 Å of each crystal mix, which for a reactive metal can take up most or all of the contact, as that may be only 11 Å thick", "the search is short and can miss the lowest arrangement, and the barriers have no image lowering or band bending", "the k-mesh is shifted to leave out the zone's centre, so states at a band's very edge aren't sampled; a negative barrier means that the Fermi level lies in the band, and its size is rough", "VASP supplied the band edges' small steps from the k-mesh to the true extrema, and the spin–orbit shift", "the two mixed elements' chemical potentials differ as the energies of formation of InP and AlP do, or as nearly as the contact allows", "InAlP₂ is an ordered crystal, which stands for the alloy with equal parts"], "electron_barrier_eV": 1.29, "hole_barrier_eV": 0.95, "hse06_band_gap_eV": 2.23, "interface_energy_J_per_m2": 0.61, "interface_energy_with_no_reservoir_J_per_m2": 0.65, "values_are": "means over the cells", "cells_without_a_result": 0, "barrier_standard_error_eV": 0.14, "barrier_standard_error_is": "from the 0.14 eV by which such a contact's cells usually scatter", "chemical_potentials_against_the_elements_eV": {"In": -0.36, "Al": -1.1, "P": -0.36, "Pb": 0.0}, "cells": [{"contact_face": "(110)", "contact_strains_percent": [-1.3, -1.7], "area_angstrom2": 68.5, "formula": "Al18In20P39Pb29", "electron_barrier_eV": 1.29, "hole_barrier_eV": 0.95, "interface_energy_J_per_m2": 0.61, "k_mesh": [4, 4, 1], "largest_force_eV_per_angstrom": 0.06, "relaxation_settled": true, "thickest_mixed_layer_angstrom": 0.0, "contact_atoms": 29, "contact_atoms_over_3.6_angstrom_from_the_semiconductors": 20, "structure_from_the_learned_potential": {"lattice_angstrom": [[4.012, 5.692, 0.0], [-8.024, 5.692, 0.0], [1.422, 3.078, 39.929]], "species": ["Pb", "Pb", "Pb", "Pb", "Pb", "Pb", "Pb", "In", "In", "P", "P", "P", "P", "P", "P", "Al", "Al", "Al", "In", "In", "In", "P", "P", "P", "Al", "P", "Al", "P", "Al", "P", "In", "In", "In", "P", "P", "P", "Al", "P", "Al", "P", "Al", "P", "In", "In", "In", "P", "P", "P", "Al", "P", "Al", "P", "Al", "P", "In", "In", "In", "P", "P", "P", "Al", "P", "Al", "P", "Al", "P", "P", "P", "P", "In", "In", "In", "Al", "Al", "Al", "P", "P", "P", "P", "P", "P", "In", "In", "In", "Pb", "Pb", "Pb", "Pb", "Pb", "Pb", "Pb", "Pb", "Pb", "Pb", "Pb", "Pb", "Pb", "Pb", "Pb", "Pb", "Pb", "Pb", "Pb", "Pb", "Pb", "Pb"], "cartesian_positions_angstrom": [[0.877, 3.862, -15.79], [-1.616, 9.525, -15.562], [2.386, 7.1, -15.733], [-3.867, 6.27, -13.958], [-7.168, 6.196, -13.986], [-0.564, 6.239, -14.017], [-2.0, 2.634, -12.448], [-6.057, 8.534, -12.194], [-1.967, 8.52, -12.114], [-3.996, 10.074, -12.049], [-3.96, 4.412, -11.977], [-0.042, 4.436, -11.997], [-6.013, 6.992, -10.097], [2.011, 6.972, -10.084], [-1.991, 6.991, -10.049], [-4.01, 11.353, -10.034], [-3.998, 5.694, -9.996], [0.003, 5.675, -9.988], [-2.001, 2.828, -8.065], [-6.014, 8.523, -8.056], [-2.003, 8.545, -8.035], [-4.011, 10.088, -8.014], [-4.002, 4.396, -8.004], [0.004, 4.382, -7.997], [-4.012, 5.692, -6.018], [-2.006, 6.986, -6.018], [-8.024, 5.692, -6.018], [-6.018, 6.986, -6.018], [0.0, 5.692, -6.018], [2.006, 6.986, -6.018], [-2.006, 8.538, -4.012], [2.006, 2.846, -4.012], [-2.006, 2.846, -4.012], [-4.012, 4.398, -4.012], [-4.012, 10.09, -4.012], [0.0, 4.398, -4.012], [-4.012, 5.692, -2.006], [-2.006, 6.986, -2.006], [-8.024, 5.692, -2.006], [-6.018, 6.986, -2.006], [0.0, 5.692, -2.006], [2.006, 6.986, -2.006], [-2.006, 8.538, 0.0], [2.006, 2.846, 0.0], [-2.006, 2.846, 0.0], [-4.012, 4.398, 0.0], [-4.012, 10.09, 0.0], [0.0, 4.398, 0.0], [-4.012, 5.692, 2.006], [-2.006, 6.986, 2.006], [-8.024, 5.692, 2.006], [-6.018, 6.986, 2.006], [0.0, 5.692, 2.006], [2.006, 6.986, 2.006], [-2.006, 8.538, 4.012], [2.006, 2.846, 4.012], [-2.006, 2.846, 4.012], [-4.012, 4.398, 4.012], [-4.012, 10.09, 4.012], [0.0, 4.398, 4.012], [-4.012, 5.692, 6.018], [-2.006, 6.986, 6.018], [-8.024, 5.692, 6.018], [-6.018, 6.986, 6.018], [0.0, 5.692, 6.018], [2.006, 6.986, 6.018], [-4.016, 4.37, 7.984], [-4.011, 10.085, 8.007], [-0.012, 4.397, 8.016], [-6.026, 8.546, 8.03], [-2.009, 2.821, 8.067], [-2.012, 8.51, 8.069], [-4.015, 5.658, 9.97], [-4.03, 11.391, 9.997], [-0.005, 5.652, 10.045], [-6.012, 6.97, 10.024], [1.985, 6.994, 10.112], [-2.016, 6.958, 10.1], [-4.046, 4.373, 11.939], [-4.01, 10.136, 11.993], [-0.008, 4.333, 12.026], [-5.984, 8.504, 12.076], [-2.05, 8.518, 12.148], [-2.049, 2.774, 12.278], [-4.613, 6.218, 13.875], [0.803, 6.002, 14.059], [0.115, 0.631, 13.984], [-1.798, 7.4, 14.928], [2.779, 3.806, 15.58], [-2.81, 3.833, 15.452], [2.162, 6.853, 17.27], [-1.977, 10.276, 16.44], [-0.014, 4.166, 17.185], [-3.83, 6.996, 17.402], [3.165, 4.084, 18.996], [-0.856, 6.837, 18.92], [1.022, 1.331, 19.033], [-3.173, 4.028, 18.851], [-3.702, 7.022, 20.937], [0.093, 4.109, 20.735], [-1.933, 9.874, 20.808], [1.98, 6.981, 20.787], [-2.943, 4.117, 22.352], [1.118, 1.219, 22.454], [-1.078, 7.594, 23.488], [3.039, 4.059, 22.523]]}, "structure_relaxed_in_r2scan": {"lattice_angstrom": [[4.012, 5.692, 0.0], [-8.024, 5.692, 0.0], [1.428, 3.003, 40.033]], "species": ["Pb", "Pb", "Pb", "Pb", "Pb", "Pb", "Pb", "In", "In", "P", "P", "P", "P", "P", "P", "Al", "Al", "Al", "In", "In", "In", "P", "P", "P", "Al", "P", "Al", "P", "Al", "P", "In", "In", "In", "P", "P", "P", "Al", "P", "Al", "P", "Al", "P", "In", "In", "In", "P", "P", "P", "Al", "P", "Al", "P", "Al", "P", "In", "In", "In", "P", "P", "P", "Al", "P", "Al", "P", "Al", "P", "P", "P", "P", "In", "In", "In", "Al", "Al", "Al", "P", "P", "P", "P", "P", "P", "In", "In", "In", "Pb", "Pb", "Pb", "Pb", "Pb", "Pb", "Pb", "Pb", "Pb", "Pb", "Pb", "Pb", "Pb", "Pb", "Pb", "Pb", "Pb", "Pb", "Pb", "Pb", "Pb", "Pb"], "cartesian_positions_angstrom": [[0.97, 3.834, -15.669], [-1.517, 9.476, -15.602], [2.204, 7.144, -15.436], [-3.965, 6.272, -13.959], [-7.226, 6.138, -14.02], [-0.674, 6.212, -14.022], [-1.992, 2.639, -12.388], [-6.064, 8.532, -12.236], [-1.98, 8.519, -12.068], [-4.002, 10.055, -12.035], [-3.972, 4.392, -11.986], [-0.051, 4.422, -11.99], [-6.017, 7.0, -10.119], [2.017, 6.953, -10.056], [-1.993, 6.969, -10.036], [-3.996, 11.346, -10.026], [-4.011, 5.684, -10.0], [0.006, 5.66, -9.981], [-2.003, 2.826, -8.056], [-6.009, 8.513, -8.063], [-2.003, 8.535, -8.032], [-4.008, 10.08, -8.011], [-4.006, 4.39, -8.008], [0.006, 4.369, -7.994], [-4.012, 5.692, -6.018], [-2.006, 6.986, -6.018], [-8.024, 5.692, -6.018], [-6.018, 6.986, -6.018], [0.0, 5.692, -6.018], [2.006, 6.986, -6.018], [-2.006, 8.538, -4.012], [2.006, 2.846, -4.012], [-2.006, 2.846, -4.012], [-4.012, 4.398, -4.012], [-4.012, 10.09, -4.012], [0.0, 4.398, -4.012], [-4.012, 5.692, -2.006], [-2.006, 6.986, -2.006], [-8.024, 5.692, -2.006], [-6.018, 6.986, -2.006], [0.0, 5.692, -2.006], [2.006, 6.986, -2.006], [-2.006, 8.538, 0.0], [2.006, 2.846, 0.0], [-2.006, 2.846, 0.0], [-4.012, 4.398, 0.0], [-4.012, 10.09, 0.0], [0.0, 4.398, 0.0], [-4.012, 5.692, 2.006], [-2.006, 6.986, 2.006], [-8.024, 5.692, 2.006], [-6.018, 6.986, 2.006], [0.0, 5.692, 2.006], [2.006, 6.986, 2.006], [-2.006, 8.538, 4.012], [2.006, 2.846, 4.012], [-2.006, 2.846, 4.012], [-4.012, 4.398, 4.012], [-4.012, 10.09, 4.012], [0.0, 4.398, 4.012], [-4.012, 5.692, 6.018], [-2.006, 6.986, 6.018], [-8.024, 5.692, 6.018], [-6.018, 6.986, 6.018], [0.0, 5.692, 6.018], [2.006, 6.986, 6.018], [-4.012, 4.366, 7.982], [-4.01, 10.079, 8.007], [-0.005, 4.393, 8.014], [-6.024, 8.544, 8.017], [-2.004, 2.823, 8.06], [-2.009, 8.512, 8.058], [-4.013, 5.657, 9.961], [-4.03, 11.38, 9.998], [0.014, 5.655, 10.036], [-6.015, 6.963, 9.997], [1.994, 7.005, 10.111], [-2.006, 6.945, 10.069], [-4.05, 4.386, 11.941], [-4.001, 10.101, 11.989], [0.013, 4.359, 12.04], [-5.999, 8.516, 12.012], [-2.023, 8.499, 12.103], [-2.032, 2.806, 12.25], [-4.639, 6.286, 13.839], [0.812, 6.049, 14.085], [0.12, 0.642, 13.926], [-1.818, 7.421, 14.918], [2.841, 3.872, 15.671], [-2.798, 3.854, 15.367], [2.129, 6.885, 17.284], [-1.993, 10.343, 16.341], [-0.031, 4.035, 17.182], [-3.921, 6.969, 17.442], [3.13, 4.121, 19.091], [-1.001, 6.75, 18.95], [1.014, 1.295, 19.139], [-3.216, 3.981, 18.784], [-3.802, 6.999, 20.911], [0.087, 4.028, 20.863], [-1.878, 9.794, 20.829], [1.98, 6.933, 20.872], [-2.97, 4.216, 22.346], [1.148, 1.284, 22.678], [-1.001, 7.643, 23.561], [3.266, 4.108, 22.689]]}}], "run_times": ["structure search with the learned potential PET-MAD (106 atoms): 423 s on 16 vCPUs (AMD EPYC).", "r²SCAN relaxation in our DFT code (106 atoms): 371 s on 16 vCPUs (Intel Xeon).", "r²SCAN single point in our DFT code (106 atoms): 485 s on 16 vCPUs (AMD EPYC)."]}